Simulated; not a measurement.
{"formula": "MoCoGa", "space_group": "I4mm", "property": "plasma frequency and Fermi velocity", "method": {"name": "r²SCAN", "program": "The DFT code and BoltzTraP2 26.3.1", "known_error": "In our tests on 28 metals, its plasma frequencies missed the measured ones by 13% in the median and were mostly too high, most of all in the magnets Fe and FeSn, at 1.7 and 2.6 times the measured."}, "notes": ["BoltzTraP2 interpolated the bands from 255 irreducible k-points. The sums over the Fermi surface are at 300 K, without spin–orbit coupling. The plasma frequency is Drude's, unscreened. All electrons are taken to have one mean free path λ, which isn't calculated. Correlations that make electrons heavier are left out.", "These are the figures of the magnetic order that is given, and can change much with that order.", "The remaining notes are on the crystal's structure and ground state.", "r²SCAN puts the magnetic metals Cr, Fe and Co too low in energy beside many of their compounds, so one that has been made can seem unstable, most of all where that element is among its competing phases.", "r²SCAN can give a metal moments that are too large, or that the real one lacks, and can choose the wrong order."], "structure": {"cell": {"a": 2.813, "c": 9.968}, "sites": [["Mo", "2a", 0, 0, 0], ["Co", "2a", 0, 0, 0.3374], ["Ga", "2a", 0, 0, 0.691]], "relaxed_in": "r²SCAN", "starting_structure": "a calculated one from the Alexandria database"}, "values": {"plasma_frequency_eV": 4.42, "rms_fermi_velocity_1e5_m_per_s": 4.75, "resistivity_times_mean_free_path_1e-16_ohm_m2": 12.9, "lowest_plasma_frequency_eV": 3.31, "highest_plasma_frequency_eV": 4.88, "resistivity_times_mean_free_path_along_best_axis_1e-16_ohm_m2": 10.3, "resistivity_times_mean_free_path_along_worst_axis_1e-16_ohm_m2": 26.1}, "ground_state": {"method": "r²SCAN", "program": "dft", "energy_above_hull_meV_per_atom": 103, "magnetic_order": "antiferromagnetic"}, "notes_on_the_results": {"notes": ["The plasma frequency is 4.88 eV in the ab plane and 3.31 along c, with a root mean square of 4.42. On their own k-mesh, these sums have 0.44 states per eV and atom at the Fermi level.", "The resistivity times λ is 10.3 × 10⁻¹⁶ Ω m² in the ab plane and 26.1 along c, with a harmonic mean of 12.9."]}, "run_times": {"this_property": ["r²SCAN single point with band energies (6 atoms, 1,176 k-points, bands at 98 k-points, spin-polarised): 42 s on 4 vCPUs (AMD EPYC).", "r²SCAN single point with band energies, 2 runs (6 atoms, 1,176 k-points, spin-polarised): 17 s (bands at 255 k-points) and 33 s (bands at 320 k-points) on 16 vCPUs (AMD EPYC).", "BoltzTraP2, band interpolation and Boltzmann transport, 2 runs (6 atoms, 10 bands): 9 s (255 irreducible k-points) and 10 s (98 irreducible k-points) on 4 vCPUs (AMD EPYC).", "Together these used 17 vCPU-minutes."]}}